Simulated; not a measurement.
{"formula": "SrIrO3", "space_group": "C2/c", "property": "electric field gradients and quadrupole couplings", "method": {"name": "r²SCAN", "program": "dft", "known_error": "These runs use the DFT code's usual PAW data, as the ground state did."}, "notes": ["The gradients are for atoms at rest. Vzz is the tensor's principal value of largest size. A coupling is the size of eQVzz/h, for the isotope's tabulated quadrupole moment Q (Stone, IAEA, INDC(NDS)-0833, 2021). A site's number counts its element's sites in the structure's order.", "Spin–orbit coupling is left out, which can move the gradients at and beside Ir. In our tests it moved some heavy elements' by next to nothing, and Bi's in Bi₂Se₃ by over half.", "The gradients are those of the magnetic state, whose order, uneven filling of the orbitals or slight distortion can give a site a gradient or an asymmetry that the structure's symmetry forbids. Where it makes a site's atoms differ, the largest is given. An NQR line leaves out the hyperfine field of that order, which would split it.", "The gradient at Ir depends on how its open d shell is filled, which spin–orbit coupling, left out here, can change. In our tests on four salts of Fe with nearly degenerate d orbitals, the splittings were mostly 1.6 to 3 times too large.", "The remaining notes are on the crystal's structure and ground state.", "The crystal's structure is within 0.1 Å of space group R-3c.", "Without a U, r²SCAN can turn an insulating oxide or halide with moments into a metal.", "The magnetic orders were compared without spin–orbit coupling, which is strong on Ir, and can change which is lowest.", "r²SCAN can give a metal moments that are too large, or that the real one lacks, and can choose the wrong order."], "caution": "Some of these results are doubtful; see the notes after them.", "structure": {"cell": {"a": 9.409, "b": 5.671, "c": 5.496, "beta": 123.1}, "sites": [["Sr", "4e", 0, 0.2486, 0.25], ["Ir", "4c", 0.25, 0.25, 0], ["O", "4e", 0, 0.6749, 0.25], ["O", "8f", 0.2112, 0.0327, 0.679]], "relaxed_in": "r²SCAN", "starting_structure": "a calculated one from the Open Quantum Materials Database"}, "values": {"sites": {"Sr": {"Vzz_1e21_V_per_m2": 5.28, "asymmetry": 0.25, "isotope": "87Sr", "quadrupole_coupling_size_MHz": 38.9, "highest_NQR_line_MHz": 6.45}, "Ir": {"Vzz_1e21_V_per_m2": 7.19, "asymmetry": 0.19, "Vzz_axis": "at 52° to its shortest bond (to O)", "isotope": "191Ir", "quadrupole_coupling_size_MHz": 142, "highest_NQR_line_MHz": 71.4}, "O1": {"Vzz_1e21_V_per_m2": 13.2, "asymmetry": 0.09, "isotope": "17O", "quadrupole_coupling_size_MHz": 8.19, "highest_NQR_line_MHz": 2.45}, "O2": {"Vzz_1e21_V_per_m2": 13.3, "asymmetry": 0.08, "isotope": "17O", "quadrupole_coupling_size_MHz": 8.21, "highest_NQR_line_MHz": 2.46}}}, "ground_state": {"method": "r²SCAN", "program": "dft", "energy_above_hull_meV_per_atom": 57, "magnetic_order": "ferromagnetic"}, "notes_on_the_results": {"notes": ["By Löwdin's projections in the DFT code, Ir's d orbitals hold 7.04 electrons, and dxy + dx²−y² − (dxz + dyz)/2 − dz² is +0.01, with z along the axis of Vzz. These counts move charge from anions to cations, so they compare only between sites with like neighbours, and to about 0.03 electron. A positive imbalance makes Vzz more positive, but uneven p orbitals, which aren't counted, often outweigh it.", "The gradient at Ir is less sure than the known error says.", "At Sr, O1 and O2, a coarser mesh of k-points may change the gradient by up to a quarter, or by 0.04 × 10²¹ V/m² where it is small.", "The remaining notes are on the crystal's structure and ground state.", "The crystal lies 57 meV per atom above another structure of this formula, one built by analogy with a form of CaIrO₃, in space group Cmcm.", "Another structure of this formula, one from the Materials Project in space group C2/c, lies 21 meV per atom below the crystal."]}, "run_times": {"this_property": ["r²SCAN single point with electric field gradients (10 atoms, 15×15×15 k-mesh, spin-polarised): 55 s on 16 vCPUs (Intel Xeon).", "r²SCAN single point with electric field gradients on a coarser k-mesh as a check (10 atoms, 1,452 k-points, spin-polarised): 65 s on 16 vCPUs (Intel Xeon).", "r²SCAN single point (10 atoms, 960 k-points, spin-polarised): 46 s on 16 vCPUs (Intel Xeon).", "Together these used 44 vCPU-minutes."]}}